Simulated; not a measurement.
{"formula": "TlHg2InBr4", "space_group": "P1", "property": "band gap", "method": {"name": "HSE06, without phonons or spin–orbit coupling, but for the values that name the coupling", "program": "dft", "known_error": "In our tests on 150 semiconductors to which it gave 1 to 4 eV, HSE06 missed the measured gap by 0.3 eV on average, and was up to about 1 eV too narrow in ionic ones."}, "notes": ["HSE06's band edges were sought on its k-mesh, at points where the ground state's bands lie at or near their edges, and where its own levels pointed to a narrower gap. So a place that symmetry doesn't fix is usually taken from those bands, and is only rough.", "The change that spin–orbit coupling makes to the gap is from HSE06 made self-consistent with it.", "In our tests on five halides of Tl or Pb, HSE06's gap with the coupling was 0.4 to 1.0 eV narrower than the measured one.", "Coordinates of k are in the reciprocal axes of the conventional cell."], "caution": "The crystal's structure or ground state is in some doubt; see the notes after the results.", "structure": {"cell": {"a": 6.764, "b": 6.447, "c": 6.77, "alpha": 88.84, "beta": 98.7, "gamma": 113.58}, "sites": [["Tl", "1a", 0, 0, 0], ["Hg", "1a", 0.1728, 0.5286, 0.1751], ["Hg", "1a", 0.6833, 0.6655, 0.2776], ["In", "1a", 0.5467, 0.2675, 0.7203], ["Br", "1a", -0.1021, 0.3094, 0.6131], ["Br", "1a", 0.2079, -0.0149, 0.5125], ["Br", "1a", 0.55, 0.1221, 1.0733], ["Br", "1a", 0.5162, 0.6438, 0.7375]], "relaxed_in": "r²SCAN+rVV10", "starting_structure": "a calculated one from the Alexandria database"}, "values": {"band_gap_eV": 2.18, "gap_type": "indirect", "valence_top_at": "zone-boundary point k = (0, 0.5, −0.5)", "conduction_bottom_at": "near k = (0.11, 0.17, 0.33)", "least_direct_gap_eV": 2.35, "least_direct_gap_at": "near k = (0.11, 0.22, 0.33)", "band_gap_with_spin_orbit_eV": 2.06, "least_direct_gap_with_spin_orbit_eV": 2.21}, "ground_state": {"method": "r²SCAN+rVV10", "program": "dft", "energy_above_hull_meV_per_atom": 96, "band_gap_eV": 1.96, "band_gap_with_spin_orbit_eV": 1.83, "magnetic_order": "none"}, "notes_on_the_results": {"notes": ["The remaining notes are on the crystal's structure and ground state.", "The crystal's relaxation moved far from the starting structure.", "Started from a learned potential's guess instead, DFT relaxes the crystal into another form, with space group P1 and 33.35 Å³ per atom, which is 4 meV per atom lower."]}, "run_times": {"this_property": ["HSE06 single point with band energies, 2 runs (8 atoms, bands at 5 k-points): 17 s (18 k-points) and 31 s (48 k-points) on 16 vCPUs (Intel Xeon).", "HSE06+SOC single point with band energies (8 atoms, 18 k-points, bands at 5 k-points): 2.6 min on 16 vCPUs (Intel Xeon).", "Together these used 54 vCPU-minutes."]}}